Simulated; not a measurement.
{"formula": "NbV2Ru3", "space_group": "Pmma", "property": "magnetic ground state among collinear orders", "method": {"name": "r²SCAN", "program": "dft", "known_error": "On metals of V to Ni other than oxides and halides in our tests, it told rightly whether a magnet has a net moment or is an antiferromagnet in 82 of 96, made strong magnets' net moments 14% too large on average, and gave moments to 13 of 22 that have no magnetic order. Its competing phases and elements may have used any of our builds. Put on one zero, their energies agreed within 0.13 meV per atom in nine of ten, but about one magnetic run in fifty ended in another state."}, "notes": ["The moments are spins alone, and a site's is that within a sphere whose radius is about 0.4 of its atom's shortest bond.", "A label such as Ru2 counts that element's sites, in the structure's order.", "Plain r²SCAN's moments in the antiferromagnetic metals that we tested were about right where the measured ones are large, but 1 to 2 μB too high where those are about 2 μB or less. Plain r²SCAN also gives moments, small or large, to many metals that have no magnetic order."], "caution": "Some of these results are doubtful; see the notes after them.", "structure": {"cell": {"a": 13.067, "b": 2.993, "c": 4.396}, "sites": [["Nb", "2e", 0.25, 0, 0.1785], ["V", "4i", 0.0733, 0, 0.6839], ["Ru", "2f", 0.25, 0.5, 0.6801], ["Ru", "4j", 0.0872, 0.5, 0.1883]], "relaxed_in": "r²SCAN", "starting_structure": "a calculated one from the Open Quantum Materials Database"}, "values": {"magnetic_order": "antiferromagnetic", "kind_of_order_is_decided_in_this_method": true, "net_moment_μB_per_formula_unit": 0.0, "site_moments_μB": {"V": [0.71, -0.71], "Ru2": [0.12, -0.12]}, "list_of_orders": [{"order": "the ground state's order (spins opposed in none of the V–V pairs at 2.49 Å, none at 3.00 Å, all at 3.37 Å and all at 4.61 Å)", "energy_meV_per_magnetic_atom": -7.1}, {"order": "spins opposed in none of the V–V pairs at 2.49 Å, none at 3.00 Å, all at 3.37 Å and none at 4.61 Å", "energy_meV_per_magnetic_atom": -6.6}, {"order": "spins opposed in none of the V–V pairs at 2.49 Å, all at 3.00 Å, all at 3.37 Å and all at 4.61 Å", "energy_meV_per_magnetic_atom": -4.5}, {"order": "spins opposed in none of the V–V pairs at 2.49 Å, all at 3.00 Å, all at 3.37 Å and none at 4.61 Å", "energy_meV_per_magnetic_atom": -1.7}, {"order": "parallel spins (0.5 μB on V)", "energy_meV_per_magnetic_atom": 0}, {"order": "spins opposed in all of the V–V pairs at 2.49 Å, none at 3.00 Å, all at 3.37 Å and none at 4.61 Å (0.3 μB on V)", "energy_meV_per_magnetic_atom": 36}]}, "ground_state": {"method": "r²SCAN", "program": "dft", "energy_above_hull_meV_per_atom": 66}, "notes_on_the_results": {"notes": ["By their coarse meshes of k-points, the list's energies can be several meV off.", "Another structure of this formula, one from OQMD in space group P4/mmm, lies 54 meV per atom below the crystal.", "Spins are parallel out to 2.99 Å, and opposed in all of the V–V pairs at 3.38 Å and in none at 3.90 Å.", "This is the lowest state found from 19 collinear starts. The list's distances and energies, per V, are from rougher runs with fewer k-points, on the structure relaxed from parallel spins. With the two compared states relaxed and with the full k-points, this state lies 7.2 meV per V below parallel spins. The list leaves out further states, from 0.0 up."]}}